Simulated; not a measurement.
{"formula": "TlSr5I5", "space_group": "C2/m", "property": "electric field gradients and quadrupole couplings", "method": {"name": "r²SCAN+rVV10", "program": "dft", "known_error": "In our tests on 74 crystals, 83 quadrupole couplings of various elements lay typically 10% from the measured ones, and within 25% four times in five, though small ones can be far off."}, "notes": ["The gradients are for atoms at rest. Vzz is the tensor's principal value of largest size. A coupling is the size of eQVzz/h, for the isotope's tabulated quadrupole moment Q (Stone, IAEA, INDC(NDS)-0833, 2021). A site's number counts its element's sites in the structure's order.", "Spin–orbit coupling is left out, which can move the gradients at and beside Tl and I. In our tests it moved some heavy elements' by next to nothing, and Bi's in Bi₂Se₃ by over half.", "We haven't compared a gradient at Tl with measurement, so the known error doesn't cover it.", "The remaining notes are on the crystal's structure and ground state.", "The ground state's two gaps alone don't show whether spin–orbit coupling has inverted the bands.", "Without spin–orbit coupling, the gap in r²SCAN+rVV10 of a halide of Tl or Pb is typically about 10% too narrow.", "With spin–orbit coupling a gap in r²SCAN+rVV10 is usually too narrow, unless the bands are inverted, so it needn't be nearer the real one than the gap without."], "values": {"sites": {"Tl": {"Vzz_1e21_V_per_m2": 10.9, "asymmetry": 0.23}, "Sr1": {"Vzz_1e21_V_per_m2": -14.3, "asymmetry": 0.1, "isotope": "87Sr", "quadrupole_coupling_size_MHz": 105, "highest_NQR_line_MHz": 17.5}, "Sr2": {"Vzz_1e21_V_per_m2": -5.83, "asymmetry": 0.11, "isotope": "87Sr", "quadrupole_coupling_size_MHz": 43.0, "highest_NQR_line_MHz": 7.16}, "Sr3": {"Vzz_1e21_V_per_m2": -6.15, "asymmetry": 0.01, "isotope": "87Sr", "quadrupole_coupling_size_MHz": 45.4, "highest_NQR_line_MHz": 7.56}, "I1": {"Vzz_1e21_V_per_m2": -11.4, "asymmetry": 0.16, "Vzz_axis": "along b", "isotope": "127I", "quadrupole_coupling_size_MHz": 190, "highest_NQR_line_MHz": 56.7}, "I2": {"Vzz_1e21_V_per_m2": -3.15, "asymmetry": 0.04, "Vzz_axis": "towards a neighbouring Sr", "isotope": "127I", "quadrupole_coupling_size_MHz": 52.4, "highest_NQR_line_MHz": 15.7}, "I3": {"Vzz_1e21_V_per_m2": -3.95, "asymmetry": 0.64, "Vzz_axis": "towards a neighbouring Sr", "isotope": "127I", "quadrupole_coupling_size_MHz": 65.7, "highest_NQR_line_MHz": 18.5}}}, "structure": {"cell": {"a": 15.654, "b": 6.613, "c": 9.608, "beta": 108.61}, "sites": [["Tl", "2a", 0, 0, 0], ["Sr", "2b", 0, 0.5, 0], ["Sr", "4i", 0.1472, 0, 0.843], ["Sr", "4i", 0.1479, 0, 0.3089], ["I", "2c", 0, 0, 0.5], ["I", "4i", 0.3045, 0, 0.6558], ["I", "4i", 0.3254, 0, 0.1702]], "relaxed_in": "r²SCAN+rVV10", "starting_structure": "a calculated one from the Alexandria database"}, "ground_state": {"method": "r²SCAN+rVV10", "program": "dft", "energy_above_hull_meV_per_atom": 1, "magnetic_order": "none"}, "notes_on_the_results": {"notes": ["By Löwdin's projections, I1's p orbital along the axis of Vzz holds 1.85 electrons, and the two across it 1.76 each on average; I2's p orbital along the axis of Vzz holds 1.80 electrons, and the two across it 1.77 each on average; I3's p orbital along the axis of Vzz holds 1.79 electrons, and the two across it 1.76 each on average. These counts move charge from anions to cations, so they compare only between sites with like neighbours, and to about 0.03 electron. In our tests an imbalance of under 0.2 electron followed the gradient poorly."]}, "run_times": {"this_property": ["r²SCAN+rVV10 single point with electric field gradients (11 atoms, 100 k-points): 13 s on 16 vCPUs (Intel Xeon).", "r²SCAN+rVV10 single point (11 atoms, 100 k-points): 23 s on 16 vCPUs (Intel Xeon).", "Together these used 9.6 vCPU-minutes."]}}